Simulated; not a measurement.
{"formula": "HgZrTeO6", "space_group": "P-31c", "property": "electric field gradients and quadrupole couplings", "method": {"name": "r²SCAN", "program": "dft", "known_error": "These runs use's own PAW data, which differ from the ground state's."}, "notes": ["The gradients are for atoms at rest. Vzz is the tensor's principal value of largest size. A coupling is the size of eQVzz/h, for the isotope's tabulated quadrupole moment Q (Stone, IAEA, INDC(NDS)-0833, 2021).", "Spin–orbit coupling is left out, which can move the gradients at and beside Hg and Te. In our tests it moved some heavy elements' by next to nothing, and Bi's in Bi₂Se₃ by over half.", "We haven't compared a gradient at Hg with measurement, so the known error doesn't cover it.", "The remaining notes are on the crystal's structure and ground state.", "The gap in r²SCAN is typically 20 to 30% too narrow, by our tests."], "structure": {"cell": {"a": 5.421, "c": 9.58}, "sites": [["Hg", "2b", 0, 0, 0], ["Zr", "2c", "1/3", "2/3", 0.25], ["Te", "2d", "2/3", "1/3", 0.25], ["O", "12i", 0.0241, 0.3825, 0.639]], "relaxed_in": "r²SCAN", "starting_structure": "a calculated one from the Alexandria database"}, "values": {"sites": {"Hg": {"Vzz_1e21_V_per_m2": 1.64, "asymmetry": 0.0, "Vzz_axis": "along c", "isotope": "201Hg", "quadrupole_coupling_size_MHz": 15.3, "highest_NQR_line_MHz": 7.67}, "Zr": {"Vzz_1e21_V_per_m2": 10.2, "asymmetry": 0.0, "isotope": "91Zr", "quadrupole_coupling_size_MHz": 43.3, "highest_NQR_line_MHz": 13.0}, "Te": {"Vzz_1e21_V_per_m2": 2.52, "asymmetry": 0.0}, "O": {"Vzz_1e21_V_per_m2": 10.2, "asymmetry": 0.51, "isotope": "17O", "quadrupole_coupling_size_MHz": 6.31, "highest_NQR_line_MHz": 1.81}}}, "ground_state": {"method": "r²SCAN", "program": "dft", "energy_above_hull_meV_per_atom": 67, "magnetic_order": "none"}, "run_times": {"this_property": ["r²SCAN single point with electric field gradients (18 atoms, 196 k-points): 54 s on 4 vCPUs (Intel Xeon)."]}}